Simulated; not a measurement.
{"formula": "Na2LuMoO4(PO4)", "space_group": "Ibca", "property": "point defect", "of": {"defect": "Lu on Na's site"}, "method": {"name": "HSE06 supercell at one k-point, with the atoms held where r²SCAN left them after a search in PBEsol, and corrected for its size", "program": "VASP 6.6.1, with our DFT code for the band gap and the permittivities, and pydefect 0.10.1 for the correction"}, "notes": ["Charges from +2 to −2 were calculated, in a supercell of 104 atoms whose images lie 11.3 Å apart. There, at one mean-value k-point, away from Γ, VASP relaxed 24 defect structures with PBEsol, and then, with r²SCAN, the best at each charge that the defect held. A relaxation stops, often at its first step in the second functional, once it is predicted to gain under 4 meV more in the first or 8 meV in the second, and that gain is counted. One that runs out of steps may have up to 50 meV left. The size correction (after Kumagai and Oba) uses a static permittivity of 6 to 26 by axis.", "Each charge's spin was chosen at a k-point that splits degenerate levels, and in PBEsol unless another came close there, so a higher one may be the true one. Only the nearest neighbours are listed, so longer bonds may be left out.", "In such a compound of Mo, HSE06's gap may be too wide as well as too narrow, and the levels' depths err with it.", "The remaining notes are on the crystal's structure and ground state.", "In a wide-gap oxide of Ti, V, Nb, Ta, Mo or W, the gap in r²SCAN is typically 0 to 15% below the measured edge of absorption, by our tests."], "caution": "Some of these results are doubtful; see the notes after them.", "structure": {"cell": {"a": 6.772, "b": 11.962, "c": 17.936}, "sites": [["Na", "16f", 0.0077, 0.0588, 0.1536], ["Lu", "8d", 0.25, 0.3207, 0], ["Mo", "8e", 0, 0.25, 0.3239], ["P", "8d", 0.25, 0.0676, 0], ["O", "16f", 0.0387, 0.1296, 0.7701], ["O", "16f", 0.0728, 0.1482, 0.0069], ["O", "16f", 0.214, 0.2278, 0.3802], ["O", "16f", 0.2402, 0.009, 0.5684]], "relaxed_in": "r²SCAN", "starting_structure": "a calculated one from the Materials Project"}, "values": {"host_band_gap_eV": 5.71, "stable_charges": null, "transition_levels": [{"charges": "+2/+1", "above_valence_band_eV": 4.23, "below_conduction_band_eV": 1.48}, {"charges": "+1/0", "above_valence_band_eV": 4.78, "below_conduction_band_eV": 0.93}, {"charges": "0/-1", "above_valence_band_eV": null, "below_conduction_band_eV": null}, {"charges": "-1/-2", "above_valence_band_eV": null, "below_conduction_band_eV": null}]}, "ground_state": {"method": "r²SCAN", "program": "our DFT code", "energy_above_hull_meV_per_atom": 19, "magnetic_order": "none"}, "notes_on_the_results": {"notes": ["VASP then ran HSE06 on five of the defect's structures and on the perfect cell, with the atoms held. Those are the states that were stable in r²SCAN or might become so, and the hybrid hasn't tested any other charge. The valence-band top is the perfect cell's highest level, moved by r²SCAN's step from its k-point to the true top, and the gap of 5.7 eV is HSE06's by our DFT code.", "The study in r²SCAN has these doubts. At a charge of −1, but for the move of the conduction-band bottom to HSE06's, electrons are bound hardly more deeply than in the perfect crystal, if at all, and may lie on the host. So that charge isn't counted. Whether a charge more negative than 0 is stable isn't known, since that turns on an energy that this method can't give. The hybrid ran only on its structures, so a level beside a charge of −1 isn't settled here either.", "As the Fermi level rises through the gap, the defect's charge seems to go from +2 to +1, then 0, then −1, then −2. (+2/+1) lies 4.23 eV above the valence-band top and 1.48 eV below the conduction-band bottom. (+1/0) lies 4.78 eV above the valence-band top and 0.93 eV below the conduction-band bottom. (0/−1) isn't settled, and came out 5.10 eV above the valence-band top and 0.61 eV below the conduction-band bottom. (−1/−2) isn't settled, and came out 5.32 eV above the valence-band top and 0.40 eV below the conduction-band bottom.", "Counting from the valence-band top, the study from r²SCAN's energies, in the same gap, has (+2/+1) at 4.27 eV; (+1/0) at 4.84 eV; (0/−1) at 5.15 eV; (−1/−2) at 5.30 eV. Not all of that study's levels are settled.", "At a charge of +2, it has 7 O at 2.18 to 2.52 Å, where Na had 4 O at 2.28 to 2.66 Å, and lies 0.5 Å off the site, and 2 O atoms have moved 0.9 to 1.0 Å towards the defect's site. At a charge of +1, with one unpaired electron and 85% of the atoms' spin on one Mo, it has 8 O at 2.21 to 2.67 Å, where Na had 4 O at 2.28 to 2.66 Å, and lies 0.6 Å off the site, and 3 O atoms have moved 0.9 to 1.0 Å towards the defect's site. At a charge of 0, with two unpaired electrons and 84% of the atoms' spin on two Mo, it has 7 O at 2.21 to 2.52 Å, where Na had 4 O at 2.28 to 2.66 Å, and lies 0.6 Å off the site, and 3 O atoms have moved 0.9 to 1.1 Å towards the defect's site. At a charge of −1, with three unpaired electrons and 84% of the atoms' spin on three Mo, it has 7 O at 2.14 to 2.56 Å, where Na had 4 O at 2.28 to 2.66 Å, and lies 0.6 Å off the site, and 3 O atoms have moved 0.9 to 1.0 Å towards the defect's site. At a charge of −2, with two unpaired electrons and 84% of the atoms' spin on two Mo, it has 7 O at 2.19 to 2.64 Å, where Na had 4 O at 2.28 to 2.66 Å, and lies 0.6 Å off the site, and 3 O atoms have moved 0.7 to 1.0 Å towards the defect's site."], "on_the_method": {"known_error": "This sort of defect wasn't checked systematically, but donors' levels deeper than 0.1 eV were 0.3 eV from measured ones on average, and anion vacancies' 0.5 eV."}}, "run_times": {"this_property": ["Our DFT code, r²SCAN single point (52 atoms, 16 k-points): 37 s on 4 vCPUs (Intel Xeon).", "Our DFT code, HSE06 single point with band energies (52 atoms, 16 k-points, bands at 2 k-points): 4.6 min on 32 vCPUs (Intel Xeon).", "Our DFT code, r²SCAN single point with band energies (52 atoms, 45 k-points, bands at 4 k-points): 22 s on 16 vCPUs (Intel Xeon).", "Our DFT code, r²SCAN DFPT Γ-point phonons, permittivity and Born charges with their ground state (52 atoms, 16 k-points, further k-points of its own for the field's response): 9.2 min on 16 vCPUs (Intel Xeon).", "pydefect, finite-size charge corrections, 26 runs: 2 to 4 s each on 4 vCPUs, summing to 72 s.", "Its runs, timed or not, include those on the perfect crystal, and the semilocal search for the defect's structures."]}}